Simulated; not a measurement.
{"material": "rutile TiO₂, as a (101) film strained 50% of the way to the lattice of WO₂", "wanted": "its permittivity, soft modes and gap, as a capacitor's dielectric", "series": ["rutile TiO₂, as a (hkl) film strained 50% of the way to the lattice of WO₂: the film's plane changes", "rutile TiO₂, as a (101) film strained 50% of the way to the lattice of an electrode: the electrode changes", "rutile TiO₂, as a (101) film strained towards the lattice of WO₂: the share of the misfit changes"], "method": "Plane-wave PAW DFT in VASP 6.6.1 (a patched build, r10), at 0 K and without spin, in a neutral periodic cell, Ti₈O₁₆. It has a cutoff of 600 eV, mostly the GW potentials, a correction for Pulay stress, and 16 k-points, moved a quarter of a step off Γ. The learned potential PET-MAD searched for distortions from 33 shaken starts, and PBEsol relaxed its lowest minimum. As that was polar, PBEsol also relaxed three starts with rutile's vibration at (½, ½, ¼) in place of the polar shift, and went on from one that ended lower. Each functional relaxed the atoms and the lattice itself, and went on downhill wherever a vibration at Γ was unstable, alone or with a strain, whose stiffness was taken from the learned potential. So only distortions with this cell's period were tried. The film is a bulk cell with no surfaces, which can stretch and shear out of its plane. Its strain is counted from the stress-free cell's lattice in the same functional, made tetragonal at its own volume, and is positive in tension. The electrode gives only its lattice, which is relaxed in that functional without spin, in a cell that lets its W atoms pair. The misfit is between the two crystals' lattices, each averaged to its ideal phase's symmetry. Force constants are by central differences: along all 69 directions in PBEsol, and along the soft and polar ones (14 in r²SCAN+rVV10 and 17 in the LDA) in the others, with PBEsol's between the rest. Optical permittivities and Born charges are by perturbation theory, which VASP doesn't have for meta-GGAs. So each permittivity that is labelled r²SCAN+rVV10 has that functional's structure and forces, but PBEsol's optical part and Born charges on that structure. For fields of 1 MV/cm, the atoms are relaxed at fixed strain under the field's forces on their zero-field Born charges, with the symmetry that the field leaves. Gaps are on a finer mesh through Γ. A hybrid's is for the r²SCAN+rVV10 structure, as PBEsol's gap there plus the hybrid's change from it on a coarse mesh. The dielectric-dependent hybrid is PBE0 with its share of exact exchange set to 1 over PBEsol's mean optical permittivity there.", "definitions": "Permittivities are relative and at fixed strain, for one domain with classical ions at 0 K, and have no part from moving walls, hopping defects or carriers. a, b and c are the conventional axes of the ideal rutile structure, as this cell deforms them. Where it shears them, values along a, b and c are along the three perpendicular directions that lie nearest to them. A mean is a third of the trace. A numerical range is for every force constant being 0.1 eV/Å² stiffer or softer, and a permittivity is given as over a value where a direction that carries a dipole is too flat to resolve. The permittivity between two fields is the change in electric displacement over the change in field, each applied to the relaxed cell. An axis's soft mode is the lowest transverse vibration that gives at least a tenth of the ions' permittivity along it, or else the one that gives most. Where several give about a tenth, a slight change in the forces can change which that is. Even with no strain, a film's plane can split equal vibrations, and so their share. A negative frequency is an imaginary one. A polar distortion is one that allows a polarisation which the ions on their ideal sites wouldn't, and may be only a dopant's off-centring. Shifts are from the nearest ideal sites, less the anions' mean shift. Their polarisation has no part from the electrons, and includes that of the atoms that move around a dopant or vacancy, which isn't ferroelectricity. Space groups hold within 0.012 Å, and coordinations are Hoppe's effective ones. A cell's framework is the bonds of the cations on Ti's sites, up to 1.3 times each one's mean length. The cell counts as its phase while it keeps most of the ideal framework's bonds, gains few others, and keeps roughly its shape, so it may be tilted, distorted, or rebuilt around a dopant.", "known_errors": ["Against measurements, where the first method is judged by marks that were set beforehand. In these checks alone, a cell with any polar distortion counts as having a 1/ε of 0, since none of the measured crystals is ferroelectric.", "1/ε of rutile, anatase, SnO₂ and GeO₂ at room temperature, in r²SCAN+rVV10, PBEsol and the LDA: 7 values are off by a mean 27%, 31% and 21%, or with signs −23%, −31% and −19% (mark 20%). That misses.", "1/ε of rutile, titanates and BaZrO₃ under 50 K, in r²SCAN+rVV10, PBEsol and the LDA: 6 values are off by a mean 32%, 49% and 31%, or with signs −27%, −49% and −2.7% (mark 20%). That misses.", "1/ε between undoped oxides or their axes, in r²SCAN+rVV10, PBEsol and the LDA: 20 changes are off by 23%, 24% and 26% of their mean size (mark 50%); the sign is right in 20, 20 and 20 of 20 (mark 80%). That passes. Scored again afterwards, with each polar cell's own permittivity: 20 changes are off by 24%, 26% and 26% of their mean size; the sign is right in 20, 19 and 20 of 20.", "Anatase's soft mode under strain, with no measurement on strained rutile, in r²SCAN+rVV10, PBEsol and the LDA: 3 changes are off by 113%, 121% and 62% of their mean size (mark 50%); the sign is right in 3, 3 and 3 of 3 (mark 100%). That misses.", "SrTiO₃'s permittivity between ±1 MV/cm at room temperature, from a fit that is probably extrapolated, and which of two directions in rutile a field lowers more, in r²SCAN+rVV10, PBEsol and the LDA: 1 value is off by 39%, 54% and 17%, or with signs 39%, 54% and 17% (mark 30%); the sign is right in 1, 1 and 1 of 1 (mark 100%). That misses.", "Undoped oxides' soft modes at room temperature, in r²SCAN+rVV10, PBEsol and the LDA: 11 values are off by a mean 17%, 27% and 15%, or with signs −14%, −27% and −9% (mark 15%). That misses.", "Lattice constants from rutile to RuO₂, IrO₂ and SnO₂, in r²SCAN+rVV10, PBEsol and the LDA: 6 changes are off by 10%, 17% and 16% of their mean size (mark 20%); the sign is right in 6, 6 and 6 of 6 (mark 100%). That passes.", "Undoped oxides' lattice constants at room temperature, in r²SCAN+rVV10, PBEsol and the LDA: 12 values are off by a mean 0.2%, 0.3% and 1.2%, or with signs −0.2%, −0.3% and −1.2% (mark 0.5%). That passes.", "Undoped oxides' optical permittivity, which for the first method is PBEsol's on its structure, in r²SCAN+rVV10, PBEsol and the LDA: 7 values are off by a mean 15%, 16% and 15%, or with signs 15%, 16% and 15% (mark 10%). That misses.", "Undoped oxides' gaps, mostly optical ones, in HSE06, the dielectric-dependent hybrid, r²SCAN+rVV10, PBEsol and the LDA: 18 values are off by a mean 8%, 6%, 29%, 42% and 40%, or with signs −2.6%, 3.0%, −29%, −42% and −40% (mark 10%); 11 changes are off by 38%, 20%, 38%, 48% and 43% of their mean size (mark 50%); the sign is right in 10, 11, 10, 9 and 10 of 11 (mark 80%). That passes.", "Undoped rutile TiO₂ is much too soft here. Its permittivity in r²SCAN+rVV10 is about 270 along a and 440 along c, against a measured 90 and 167 at room temperature, and 115 and 251 at 4 K (Samara and Peercy). So it probably turns polar too readily with strain or dopants. In PBEsol even the stress-free crystal distorts, by its vibration at (½, ½, ¼), which the real one doesn't.", "A ferroelectric cell's permittivity is that of one frozen domain. So a dopant or strain that makes it more polar can lower it here, and yet raise it at room temperature, by bringing the Curie point nearer. No such permittivity has a check against measurements.", "A finer k-mesh moved a soft mode's force constant by up to 0.1 eV/Å² in rutile, anatase and SrTiO₃, which is about 3% of a permittivity of 100, and 30% of one of 1,000. Equivalent axes can differ by as much. Four cases were repeated whole on finer meshes, which moved their gaps by under 1%.", "In the first 63 repeats in Quantum ESPRESSO, with other potentials, PBEsol's 1/ε differed by a median 3%. Soft crystals differed more: KTaO₃'s permittivity was about 330 here and 2,500 there, and BaO's 109 and 75.", "The learned potential slightly favours polar forms. Of the first 135 cells that were searched again from another seed, two ended lower, by 1 and 4 meV per formula unit. "], "doubts": ["Some of these results are doubtful; see the notes after them."], "static_permittivity_normal_to_the_film": {"r²SCAN+rVV10": 214, "PBEsol": 246, "LDA": 300}, "static_permittivity_along_a_b_c": {"r²SCAN+rVV10": [150, 177, 333], "PBEsol": [134, 152, 383], "LDA": [198, 232, 540]}, "mean_static_permittivity": {"r²SCAN+rVV10": 220, "PBEsol": 223, "LDA": 323}, "principal_static_permittivities": {"r²SCAN+rVV10": [125, 177, 358], "PBEsol": [116, 152, 402], "LDA": [140, 232, 600]}, "optical_permittivity_along_a_b_c": {"PBEsol on the r²SCAN+rVV10 structure": [6.78, 6.96, 8.66], "PBEsol": [6.64, 6.81, 8.55], "LDA": [6.94, 7.14, 8.83]}, "normal to the film": {"static_permittivity's_numerical_range": {"r²SCAN+rVV10": [202, 228], "PBEsol": [228, 277], "LDA": [274, 333]}, "permittivity_between_fields_of_±1_MV_per_cm": {"r²SCAN+rVV10": 320, "PBEsol": 435, "LDA": 337}, "polarisation_gained_in_each_field_uC_per_cm2": {"r²SCAN+rVV10": [25.05, 31.5], "PBEsol": [37.95, 38.95], "LDA": [29.33, 30.11]}, "energy_stored_in_each_field_J_per_cm3": {"r²SCAN+rVV10": [14.75, 20.06], "PBEsol": [19.39, 19.32], "LDA": [11.84, 12.01]}}, "soft_mode_along_a_b_c_per_cm": {"r²SCAN+rVV10": [98, 84, 98], "PBEsol": [95, 85, 95], "LDA": [82, 82, 82]}, "its_share_of_the_ions'_permittivity": {"r²SCAN+rVV10": [0.27, 0.16, 0.25], "PBEsol": [0.43, 0.11, 0.68], "LDA": [0.24, 0.12, 0.38]}, "the_cell's_lowest_and_highest_optical_vibration_per_cm": {"PBEsol": [24, 771]}, "gap_eV": {"r²SCAN+rVV10": 2.31, "PBEsol": 1.99, "LDA": 1.92, "HSE06": 3.49, "dielectric-dependent hybrid": 3.16}, "dielectric-dependent_hybrid's_share_of_exact_exchange": 0.134, "space_group": {"r²SCAN+rVV10": "P1, barely polar", "PBEsol": "P1, barely polar", "LDA": "P1, barely polar"}, "a_b_c_A": {"r²SCAN+rVV10": [4.608, 4.736, 2.935], "PBEsol": [4.62, 4.742, 2.924], "LDA": [4.572, 4.706, 2.902]}, "angles_deg": {"r²SCAN+rVV10": [90.0, 91.6, 90.0], "PBEsol": [90.0, 91.5, 90.0], "LDA": [90.0, 91.9, 90.0]}, "volume_per_formula_unit_A3": {"r²SCAN+rVV10": 32.01, "PBEsol": 32.02, "LDA": 31.2}, "mean_polar_shift_of_Ti_along_a_b_c_A": {"r²SCAN+rVV10": [0.001, 0.0, 0.001], "PBEsol": [0.001, -0.001, 0.001], "LDA": [0.0, 0.0, 0.001]}, "polarisation_of_the_ions'_shifts_by_formal_charges_uC_per_cm2": {"r²SCAN+rVV10": 0.2, "PBEsol": 0.3, "LDA": 0.2}, "as_a_film": {"normal_along_a_b_c": [0.54, 0.0, 0.84], "electrode's_a_c_A": {"r²SCAN+rVV10": [4.887, 2.772], "PBEsol": [4.89, 2.769], "LDA": [4.86, 2.755]}, "strain_of_a_c_that_sets_the_plane_percent": {"r²SCAN+rVV10": [3.31, -3.03], "PBEsol": [3.23, -2.9], "LDA": [3.38, -2.81]}, "mean_stress_in_the_plane_GPa": {"r²SCAN+rVV10": 7.5, "PBEsol": 6.5, "LDA": 8.3}, "energy_over_the_stress-free_cell_meV_per_formula_unit": {"r²SCAN+rVV10": 38.5, "PBEsol": 32.6, "LDA": 42.7}}, "what_explains_them_in_r²SCAN+rVV10": {"by_element": {"Ti": {"mean_bond_A": 1.958, "shortest_bond_A": 1.879, "coordination": 5.7, "largest_shift_A": 0.12, "mean_PBEsol_born_charge_along_a_b_c_e": [5.67, 5.9, 7.55]}, "O": {"largest_shift_A": 0.04, "mean_PBEsol_born_charge_along_a_b_c_e": [-2.84, -2.95, -3.78]}}, "framework's_bonds": {"ideal": 48, "lost": 0, "new": 0}, "valence_edge": {"over_the_mean_potential_at_the_oxygen_cores_eV": 122.68, "elements'_shares": {"O": 0.95, "Ti": 0.05}}, "conduction_edge": {"over_the_mean_potential_at_the_oxygen_cores_eV": 124.99, "elements'_shares": {"Ti": 0.96}}}, "changes": {"from": "rutile TiO₂, as a (101) film at 0% biaxial strain", "1000 over the static permittivity normal to the film": {"r²SCAN+rVV10": 2.1, "PBEsol": 2.7, "LDA": -0.1, "methods_agree_on_the_sign": "too close to tell"}, "1000 over the mean static permittivity": {"r²SCAN+rVV10": 1.4, "PBEsol": 2.4, "LDA": -1.0, "methods_agree_on_the_sign": "no"}, "the permittivity between fields of ±1 MV/cm normal to the film": {"r²SCAN+rVV10": 47.0, "PBEsol": 69.0, "LDA": 99.0, "methods_agree_on_the_sign": "yes"}, "the gap, in eV": {"r²SCAN+rVV10": 0.1, "PBEsol": 0.12, "LDA": 0.08, "HSE06": 0.09, "dielectric-dependent hybrid": 0.16, "methods_agree_on_the_sign": "yes"}}, "r²SCAN+rVV10_structure": {"cell_A": [[4.607, 4.736, 0.071], [4.607, -4.735, 0.071], [-4.351, 0.0, -5.935]], "fractional_positions": {"Ti": "0.3692 0.8920 0.7493; 0.1403 0.6345 0.2505; 0.8804 0.3579 0.7499; 0.2419 0.2650 0.4999; 0.6101 0.1159 0.2501; 0.9825 0.9952 0.0004; 0.7578 0.7344 0.4991; 0.5177 0.5055 0.0002", "O": "0.3716 0.1817 0.7522; 0.3790 0.5676 0.7477; 0.0567 0.7467 0.5024; 0.4431 0.7544 0.4981; 0.1283 0.3181 0.2473; 0.1207 0.9311 0.2515; 0.1924 0.5035 0.9971; 0.8796 0.0686 0.7486; 0.8704 0.6828 0.7529; 0.5571 0.2453 0.5025; 0.9440 0.2542 0.4985; 0.6216 0.4317 0.2522; 0.3074 0.9957 0.0024; 0.6930 0.0040 0.9979; 0.6289 0.8180 0.2478; 0.8061 0.4962 0.0014"}}, "notes_on_the_results": {"doubts": ["In r²SCAN+rVV10 and PBEsol a field of 1 MV/cm polarises it over 50% more than its static permittivity would, so it's probably driven into or near another form, and may not come back.", "In r²SCAN+rVV10 a vibration is so flat that the space group, and the directions of any tilts or polarisation, aren't settled."]}, "run_times": ["a search with the learned potential PET-MAD, 3 runs (12 to 24 atoms): 47 to 90 s each on 16 vCPUs (AMD EPYC, Intel Xeon).", "PBEsol relaxation in VASP, 14 runs (12 to 24 atoms): 132 to 1,284 s each on 16 vCPUs (AMD EPYC, Intel Xeon).", "PBEsol forces on displaced atoms in VASP, 22 runs (24 atoms): 512 to 1,287 s each on 16 vCPUs (AMD EPYC, Intel Xeon).", "r²SCAN+rVV10 relaxation in VASP, 3 runs (12 to 24 atoms): 807 to 1,492 s each on 16 vCPUs (AMD EPYC).", "PBEsol permittivity and Born charges by perturbation theory in VASP, 3 runs (24 atoms): 1,052 to 1,457 s each on 16 vCPUs (AMD EPYC).", "r²SCAN+rVV10 forces on displaced atoms in VASP, 10 runs (24 atoms): 716 to 1,036 s each on 16 vCPUs (AMD EPYC, Intel Xeon).", "r²SCAN+rVV10 relaxation under constant forces in VASP, 9 runs (24 atoms): 650 to 1,659 s each on 16 vCPUs (AMD EPYC, Intel Xeon).", "r²SCAN+rVV10 levels on a fine mesh in VASP (24 atoms): 436 s on 16 vCPUs (AMD EPYC).", "PBEsol relaxation under constant forces in VASP, 3 runs (24 atoms): 247 to 1,265 s each on 16 vCPUs (AMD EPYC, Intel Xeon).", "PBEsol levels on a fine mesh in VASP, 3 runs (24 atoms): 282 to 337 s each on 16 vCPUs (AMD EPYC).", "LDA relaxation in VASP, 3 runs (12 to 24 atoms): 205 to 877 s each on 16 vCPUs (AMD EPYC, Intel Xeon).", "LDA forces on displaced atoms in VASP, 5 runs (24 atoms): 286 to 660 s each on 16 vCPUs (AMD EPYC, Intel Xeon).", "LDA permittivity and Born charges by perturbation theory in VASP (24 atoms): 988 s on 16 vCPUs (AMD EPYC).", "LDA relaxation under constant forces in VASP, 2 runs (24 atoms): 525 to 928 s each on 16 vCPUs (AMD EPYC, Intel Xeon).", "LDA levels on a fine mesh in VASP (24 atoms): 248 s on 16 vCPUs (AMD EPYC).", "HSE06 single point in VASP, 2 runs (24 atoms): 520 to 667 s each on 32 vCPUs (AMD EPYC).", "dielectric-dependent hybrid single point in VASP (24 atoms): 624 s on 32 vCPUs (AMD EPYC)."]}